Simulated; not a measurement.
{"material": "amorphous Ge₄₈S₃₇Se₁₅", "family": "infrared chalcogenide glasses", "design": {"base": "Ge", "second": "S", "second_percent": 37, "third": "Se", "third_percent": 15, "fourth": null, "fourth_percent": 0}, "nominal_atomic_percent": {"Ge": 48.0, "S": 37.0, "Se": 15.0}, "method": "One cell of this glass, which learned potentials quenched from the melt and DFT then relaxed. One cell's values scatter about the glass's. The melts were cooled under a load, which was chosen to bring six trial glasses near their measured densities. So fast a quench leaves more disorder than a real glass has, and the composition may really crystallise or unmix. VASP then calculated the cells in r²SCAN+rVV10 at one k-point, without spin. A cell counts as relaxed if no force is over 0.15 eV/Å. A learned potential proposes how the ions follow a strain or a field, and directions in which it slides are pinned. That can leave one cell's modulus a fifth too high. The moduli are Voigt's averages, an upper bound. Neighbours are counted within 0.4 Å of the sum of their covalent radii but not across four-membered rings, and their means are over the atoms. The mean bond length averages each kind of bond's median. The formation energy is from the elements' crystals and molecules, whose runs had their own cutoff and k-meshes, with no correction. The electrons' responses are plain r²SCAN's. The spectrum is of independent electrons on a finer mesh, with the empty bands raised by HSE06's shift. Tauc's line is fitted where α is 100,000 to 400,000 per cm. The index is at 1550 nm, from that spectrum alone. The index leaves out the defects' absorption, below the Tauc gap or under 0.25 eV in r²SCAN. A nearly gapless cell's index can be a fifth from the others'.", "check_against_measurements": {"summary": "Against measurements on chalcogenide films and glasses, this method's mean error, and its root-mean-square error in a change, were: density 3% low and 4% (32 cases, and 1 with no value); Young's modulus 14% low and 20% (32 cases); index 7% high and 11% (18 cases); dielectric constant κ 4% high and 24% (8 cases, and 2 with no value); Tauc gap 22% low and 29% (27 cases). Over amorphous materials of all sorts, they were 1% high and 2% for 50 bond lengths, and 1% high and 13% for 53 coordination numbers. Between like materials the Tauc gap did no better than predicting no change. There were too few cases to judge dielectric constant κ. No formation energy or thermal conductivity was compared.", "properties": {"density": {"bar": "met", "least_change_taken_as_resolved": "10%"}, "Young's modulus": {"bar": "missed, with an error in a change of 20%, against a bar of 13% and 44% for predicting no change", "least_change_taken_as_resolved": "22%"}, "refractive index": {"bar": "missed, with an error in a change of 11%, against a bar of 3.5% and 22% for predicting no change", "least_change_taken_as_resolved": "13%"}, "mean bond length": {"bar": "missed, with an error in a change of 2.7% among films, against a bar of 2% and 22% for predicting no change", "least_change_taken_as_resolved": "4%"}, "mean coordination number": {"bar": "missed, with an error in a change of 13% (15% among films), against a bar of 10% and 69% for predicting no change", "least_change_taken_as_resolved": "17%"}}, "failed": {"Tauc gap, between like materials": "an error in a change of 29%, against a bar of 9% and 24% for predicting no change"}}, "atoms_in_the_cell": {"Ge": 48, "S": 37, "Se": 15}, "density_g_per_cm3": 3.931, "youngs_modulus_gpa": 30.168, "mean_coordination": 3.0, "mean_bond_length_angstrom": 2.376, "formation_energy_ev_per_atom": -0.165, "static_dielectric_constant": 17.572, "refractive_index": 3.204, "tauc_gap_ev": 0.692, "bulk_modulus_gpa": 24.964, "shear_modulus_gpa": 11.616, "electronic_dielectric_constant": 9.772, "hse06_gap_between_levels_at_gamma_ev": 0.928, "failures": [], "structure_from_the_learned_potential": {"cubic_cell_side_angstrom": 13.512, "positions_angstrom": {"Ge": [[4.001, 10.153, 4.872], [12.037, 12.829, 4.513], [5.07, 3.058, 8.808], [9.907, 7.973, 8.655], [11.229, 4.635, 5.005], [8.044, 4.66, 4.339], [1.424, 12.033, 2.668], [0.294, 2.315, 2.717], [4.881, 7.857, 13.189], [2.486, 1.706, 1.685], [7.619, 11.09, 4.985], [8.89, 5.876, 11.288], [9.272, 9.158, 5.152], [8.412, 13.265, 5.975], [13.237, 2.168, 11.946], [7.636, 12.249, 1.372], [9.75, 7.997, 12.148], [11.749, 9.173, 5.771], [5.797, 1.426, 10.562], [1.159, 3.354, 6.117], [12.1, 5.172, 12.308], [4.258, 6.018, 10.646], [12.342, 11.756, 8.423], [6.93, 12.656, 10.919], [1.635, 12.128, 11.876], [5.045, 0.05, 4.018], [1.696, 9.035, 10.797], [9.606, 1.926, 0.825], [9.076, 13.023, 9.371], [5.146, 11.75, 9.299], [4.115, 9.691, 10.289], [12.219, 2.16, 0.817], [8.692, 7.947, 3.001], [12.992, 7.736, 0.591], [11.199, 0.899, 11.139], [11.29, 12.304, 2.218], [6.334, 7.358, 2.867], [5.201, 3.754, 2.685], [4.256, 8.644, 2.936], [3.27, 7.337, 8.502], [5.009, 0.583, 6.554], [9.376, 9.168, 0.886], [7.113, 2.669, 1.035], [1.599, 7.464, 5.145], [6.575, 5.066, 10.893], [3.586, 2.074, 11.643], [10.49, 0.999, 5.458], [11.581, 1.712, 7.541]], "S": [[3.726, 13.04, 8.129], [13.271, 0.439, 8.087], [6.797, 10.839, 2.916], [13.017, 11.074, 5.561], [10.059, 5.849, 9.357], [6.428, 6.597, 0.717], [3.364, 3.097, 0.129], [3.289, 3.869, 10.142], [0.508, 0.428, 4.084], [6.94, 2.993, 11.744], [10.006, 4.393, 12.592], [9.642, 11.97, 7.43], [5.843, 8.558, 11.289], [13.105, 4.034, 10.687], [9.3, 13.42, 2.365], [7.133, 0.871, 7.415], [2.8, 13.107, 1.136], [6.058, 5.783, 4.469], [2.395, 9.293, 6.193], [11.03, 12.242, 10.534], [10.031, 1.795, 9.282], [8.259, 10.797, 13.326], [0.644, 4.136, 3.935], [10.874, 2.497, 3.893], [1.208, 7.278, 9.57], [9.377, 0.725, 12.435], [3.108, 12.181, 4.511], [9.337, 9.326, 10.37], [3.236, 6.492, 12.633], [5.802, 10.425, 6.212], [4.268, 2.72, 6.791], [4.058, 11.743, 11.541], [3.741, 2.022, 3.603], [11.978, 7.423, 11.861], [9.138, 4.501, 6.187], [11.927, 8.635, 7.952], [12.893, 7.577, 4.662]], "Se": [[6.645, 4.781, 8.527], [1.096, 9.316, 13.056], [4.347, 9.814, 0.899], [9.392, 5.668, 2.614], [11.425, 9.974, 1.864], [12.366, 3.939, 7.227], [12.632, 13.243, 0.537], [1.58, 1.022, 10.768], [2.417, 7.165, 2.919], [2.364, 5.675, 6.557], [6.151, 0.389, 0.627], [8.243, 8.042, 6.974], [7.179, 2.508, 3.734], [1.149, 11.072, 9.613], [13.479, 5.229, 0.653]]}}, "structure_relaxed_by_dft": {"cubic_cell_side_angstrom": 13.526, "positions_angstrom": {"Ge": [[3.922, 10.091, 4.952], [11.97, 12.801, 4.59], [5.116, 3.155, 8.839], [10.078, 7.935, 8.438], [11.22, 4.639, 5.097], [8.032, 4.581, 4.374], [1.324, 11.998, 2.722], [0.141, 2.272, 2.743], [4.891, 7.905, 13.253], [2.347, 1.646, 1.7], [7.548, 11.025, 5.29], [8.945, 5.985, 11.223], [9.575, 9.377, 4.886], [8.315, 13.39, 5.942], [13.474, 2.187, 12.05], [7.512, 12.148, 1.521], [9.818, 8.131, 11.967], [11.943, 9.091, 5.637], [5.863, 1.542, 10.627], [1.161, 3.246, 6.097], [12.104, 5.206, 12.339], [4.268, 6.109, 10.657], [12.294, 11.686, 8.441], [7.105, 12.815, 11.042], [1.554, 12.275, 11.635], [5.058, 13.506, 4.03], [1.738, 9.124, 10.696], [9.43, 1.924, 0.919], [9.196, 13.056, 9.449], [5.203, 11.899, 9.432], [4.165, 9.819, 10.343], [12.108, 2.233, 0.797], [8.945, 7.781, 2.965], [13.018, 7.875, 0.473], [11.241, 0.98, 11.303], [11.173, 12.325, 2.28], [6.512, 7.396, 2.9], [5.132, 3.676, 2.724], [4.373, 8.608, 3.031], [3.235, 7.325, 8.395], [5.053, 0.637, 6.598], [9.384, 9.106, 0.795], [6.908, 2.483, 1.049], [1.646, 7.295, 5.053], [6.6, 5.221, 10.939], [3.579, 2.083, 11.613], [10.46, 1.049, 5.559], [11.601, 1.695, 7.627]], "S": [[3.789, 13.155, 8.228], [13.265, 0.326, 8.07], [6.686, 10.854, 3.134], [13.092, 11.097, 5.611], [10.082, 5.847, 9.266], [6.403, 6.582, 0.74], [3.089, 3.059, 0.086], [3.337, 3.953, 10.188], [0.446, 0.377, 4.105], [6.958, 3.132, 11.82], [9.984, 4.495, 12.567], [9.675, 12.092, 7.467], [5.879, 8.7, 11.395], [13.14, 4.051, 10.76], [9.153, 13.433, 2.426], [7.13, 0.974, 7.5], [2.61, 13.065, 1.096], [6.144, 5.822, 4.509], [2.274, 9.144, 6.159], [11.109, 12.309, 10.625], [10.053, 1.808, 9.365], [8.168, 10.785, 13.418], [0.692, 4.084, 3.948], [10.975, 2.502, 3.965], [1.255, 7.275, 9.6], [9.28, 0.778, 12.477], [3.089, 12.13, 4.5], [9.462, 9.368, 10.107], [3.214, 6.592, 12.626], [5.568, 10.321, 6.392], [4.274, 2.778, 6.842], [3.985, 11.846, 11.595], [3.678, 1.926, 3.596], [12.047, 7.458, 11.783], [9.129, 4.302, 6.236], [12.187, 8.358, 7.774], [13.048, 7.597, 4.353]], "Se": [[6.669, 4.892, 8.555], [1.03, 9.522, 12.905], [4.263, 9.797, 0.991], [9.39, 5.396, 2.567], [11.407, 10.025, 1.821], [12.431, 3.917, 7.289], [12.521, 13.289, 0.609], [1.707, 1.104, 10.477], [2.73, 6.885, 2.973], [2.358, 5.58, 6.587], [5.983, 0.206, 0.671], [8.556, 7.997, 6.643], [7.1, 2.45, 3.803], [1.207, 11.094, 9.393], [13.39, 5.359, 0.739]]}}, "run_times": ["melt and quench on a learned NEP in LAMMPS, and an anneal on PET-MAD-S 1.6, 6 runs (100 atoms): 800 to 1,559 s each on 4 vCPUs (AMD EPYC, Intel Xeon).", "r²SCAN+rVV10 relaxation in VASP, 6 runs (100 atoms): 234 to 1,192 s each on 16 vCPUs (AMD EPYC, Intel Xeon).", "r²SCAN response to a field in VASP, 4 runs (100 atoms): 1,497 to 2,212 s each on 16 vCPUs (AMD EPYC, Intel Xeon).", "r²SCAN+rVV10 force constants in VASP, 4 runs (100 atoms): 414 to 851 s each on 16 vCPUs (AMD EPYC, Intel Xeon).", "r²SCAN+rVV10 elastic constants in VASP, 6 runs (100 atoms): 574 to 1,277 s each on 16 vCPUs (AMD EPYC, Intel Xeon).", "HSE06 levels in VASP, 4 runs (100 atoms): 125 to 356 s each on 16 vCPUs (AMD EPYC, Intel Xeon).", "r²SCAN optical spectrum in VASP, 4 runs (100 atoms): 404 to 460 s each on 16 vCPUs (AMD EPYC, Intel Xeon)."]}